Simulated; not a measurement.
{"formula": "C8H8N2OS", "space_group": "P-1", "property": "orbital make-up of the electronic states", "method": {"name": "r²SCAN+rVV10, with Löwdin's projections of the states", "program": "our DFT code", "known_error": "In our tests on 61 crystals, our DFT code and VASP agreed within 0.05 eV on a centre and 1 point on a share nine times in ten, but another choice of orbitals often changes a share by 10 to 60% of itself, and typically moves a centre by 0.1 eV, or by 0.3 for an early metal's d and 0.7 for a metal's p."}, "notes": ["Our DFT code projects the states on free atoms' orbitals, made orthogonal by Löwdin's method, and our own script averages over energy, so counts and shares are approximate.", "A shell's centre is the mean energy of the middle 80% of its filled states, over all its element's atoms, and its marks are the means around their 10% and 90% points. Its count includes its share of the bonds, so a formally empty shell has one too.", "Energies are from the valence-band top, and states are counted down to −12 eV. A shell may have gaps between its marks, so its centre is a mean and needn't be a level. Weight in a distant band can pull a mark far out, and the centre too.", "The shares of the highest filled and the lowest empty state are means over any states that are degenerate with them. Those within 0.3 eV can differ, since a flatter band nearby can outweigh that state.", "The rest of the states lies in shells that aren't named, such as most elements' outer s, or in no orbital, as between the atoms.", "The remaining notes are on the crystal's structure and ground state.", "In a crystal of molecules, the gap in r²SCAN+rVV10 was typically 35 to 45% narrower than by G₀W₀ in our tests."], "caution": "Some of these results are doubtful; see the notes after them.", "values": {"filled_shells": {"C 2p": {"electrons_per_atom": 2.6, "centre_eV": -5.77, "lower_mark_eV": -9.7, "upper_mark_eV": -1.6}, "H 1s": {"electrons_per_atom": 0.6, "centre_eV": -6.59, "lower_mark_eV": -9.8, "upper_mark_eV": -3.9}, "O 2p": {"electrons_per_atom": 4.2, "centre_eV": -5.42, "lower_mark_eV": -8.8, "upper_mark_eV": -1.9}, "N 2p": {"electrons_per_atom": 3.3, "centre_eV": -6.57, "lower_mark_eV": -10.6, "upper_mark_eV": -2.0}, "S 3p": {"electrons_per_atom": 4.4, "centre_eV": -1.96, "lower_mark_eV": -5.3, "upper_mark_eV": -0.4}}, "shares_within_0.3_eV_of_the_valence_band_top_percent": {"C 2p": 42, "S 3p": 37, "N 2p": 11, "O 2p": 8, "H 1s": 1, "the rest": 1}, "shares_within_0.3_eV_of_the_conduction_band_bottom_percent": {"C 2p": 76, "S 3p": 8, "N 2p": 7, "H 1s": 1, "O 2p": 1, "the rest": 7}, "shares_of_the_highest_filled_state_percent": {"S 3p": 41, "C 2p": 37, "N 2p": 12, "O 2p": 7, "H 1s": 1, "the rest": 1}, "shares_of_the_lowest_empty_state_percent": {"C 2p": 77, "S 3p": 8, "N 2p": 7, "H 1s": 1, "the rest": 6}}, "structure": {"cell": {"a": 7.246, "b": 7.636, "c": 8.754, "alpha": 90.73, "beta": 113.96, "gamma": 118.96}, "sites": [["C", "2i", 0.0953, 0.0773, 0.2561], ["C", "2i", 0.1139, 0.7373, 0.1705], ["C", "2i", 0.1122, 0.2621, 0.2995], ["C", "2i", 0.1888, 0.9931, 0.3845], ["C", "2i", 0.2236, 0.3588, 0.4734], ["C", "2i", 0.2959, 0.0862, 0.5602], ["C", "2i", 0.3093, 0.2692, 0.6009], ["C", "2i", 0.3697, 0.5605, 0.7341], ["H", "2i", 0.0012, -0.0044, 0.1211], ["H", "2i", 0.0766, 0.3296, 0.9161], ["H", "2i", 0.0303, 0.3212, 0.1996], ["H", "2i", 0.1548, 0.6177, 0.1712], ["H", "2i", 0.2226, 0.8628, 0.1278], ["H", "2i", 0.2348, 0.6437, 0.5053], ["H", "2i", 0.3586, 0.0145, 0.658], ["H", "2i", 0.4568, 0.3657, 0.8766], ["O", "2i", 0.1741, 0.8109, 0.3451], ["N", "2i", 0.2661, 0.538, 0.5606], ["N", "2i", 0.3973, 0.3973, 0.7582], ["S", "2i", 0.4464, 0.7524, 0.8885]], "relaxed_in": "r²SCAN+rVV10", "starting_structure": "a measured one from the Crystallography Open Database"}, "ground_state": {"method": "r²SCAN+rVV10", "program": "our DFT code", "energy_above_hull_meV_per_atom": 188, "magnetic_order": "none"}, "notes_on_the_results": {"notes": ["What a shell has below the lowest energy that is counted, as in the 2s bands of N, O and F, is left out, so its count can be short. That limit may run through a band here, so the marks and centres of N 2p may depend on it."]}, "run_times": {"this_property": ["Our DFT code, r²SCAN+rVV10 single point with density of states (40 atoms, 4×4×4 k-mesh, 567-point k-mesh for the density of states): 2.7 min on 16 vCPUs (Intel Xeon)."]}}